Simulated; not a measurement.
{"formula": "Ca5Te3O14", "space_group": "Cmce", "property": "surface energy and band edges", "of": {"face": "(1 1 0)", "termination": "Ca, with half a plane of Ca2O2 at 0.16 Å and O at 0.48 Å beneath it as cut"}, "method": {"name": "r²SCAN on a slab, with HSE06 for the band edges that are marked so", "program": "dft", "known_error": "In our tests on ten faces, ionisation energies were on average 0.4 eV off in HSE06 and 0.8 in r²SCAN, and up to 1.1 and 1.7 too low (MgO), and seven faces' affinities 0.3 and 0.4 eV off on average, and up to 0.9 and 1.2; the surface energy is untested."}, "notes": ["The band edges are the crystal's own, and leave out the face's states in the gap.", "The cut isn't flat, but goes round some atoms.", "The cut breaks 25.9 Ca–O (2.26 to 2.85 Å) and 2.6 Te–O (1.97 Å) bonds per nm², for the two new faces together.", "The slab is bare and stoichiometric. A learned potential (PET-OMat) chose its cut and starting positions, from which r²SCAN relaxed it, with its middle held. A reconstruction may have been missed.", "The values leave out spin–orbit coupling.", "The remaining notes are on the crystal's structure and ground state.", "The gap in r²SCAN is typically 20 to 30% too narrow, by our tests."], "caution": "Some of these results are doubtful; see the notes after them.", "structure": {"cell": {"a": 10.443, "b": 10.397, "c": 10.477}, "sites": [["Ca", "4a", 0, 0, 0], ["Ca", "8e", 0.25, 0.0178, 0.25], ["Ca", "8f", 0, 0.2457, 0.7738], ["Te", "4b", 0.5, 0, 0], ["Te", "8c", 0.25, 0.25, 0], ["O", "8f", 0, 0.0552, 0.6695], ["O", "16g", 0.1272, 0.1206, 0.4367], ["O", "16g", 0.143, 0.1798, 0.1295], ["O", "16g", 0.165, 0.1317, 0.8879]], "relaxed_in": "r²SCAN", "starting_structure": "a calculated one from the Materials Project", "slab": {"atoms": 132, "thickness_A": 22.1, "surface_cell": {"a": 7.37, "b": 10.48, "gamma": 90.0}}}, "values": {"surface_energy_J_per_m2": 1.35, "ionisation_energy_eV": 5.56, "electron_affinity_eV": 2.94, "ionisation_energy_hse06_eV": 6.37, "electron_affinity_hse06_eV": 2.67, "gap_at_face_eV": 1.8, "filled_surface_states_above_valence_top_eV": 0.42, "empty_surface_states_below_conduction_bottom_eV": 0.4, "tensile_surface_stress_averaged_over_directions_N_per_m": -0.4, "outer_atoms_move_out_from_slab_middle_A": {"Ca": -0.4}}, "ground_state": {"method": "r²SCAN", "program": "dft", "energy_above_hull_meV_per_atom": 0, "magnetic_order": "none"}, "notes_on_the_results": {"notes": ["Relaxing moves O atoms by up to 2.5 Å, so the values are of a face that has rearranged, and may no longer end as it was cut.", "Another cut of this face gives 1.34 J/m², as the mean of its two sides.", "Another cut of this face, which the learned potential puts about as low or lower, wasn't calculated to the end or failed a check."]}, "run_times": {"this_property": ["The learned potential PET-OMat, first guess at the structure, which DFT may not use (44 atoms): 12 s on 4 vCPUs (AMD EPYC).", "The learned potential PET-OMat, screening and relaxations of candidate slabs, 5 runs: from 3.0 min (at most 128 atoms, 1 face) to 18 min (at most 200 atoms, 8 faces) on 16 vCPUs (AMD EPYC), summing to 44 min.", "r²SCAN single point, 21 runs: from 21 s (44 atoms, 9 k-points, cell with vacuum) to 21 min (220 atoms, 24 k-points, cell with vacuum) on 16 vCPUs (AMD EPYC), summing to 83 min.", "r²SCAN single point, 4 runs (44 atoms): from 27 s (3×3×3 k-mesh) to 44 s (28 k-points) on 4 vCPUs (AMD EPYC), summing to 2.4 min.", "r²SCAN relaxation in a fixed cell, 6 runs (cell with vacuum): from 47 s (44 atoms, 9 k-points, 11 steps) to 6.0 min (132 atoms, 4 k-points, 20 steps) on 16 vCPUs (AMD EPYC), summing to 14 min.", "r²SCAN single point with band energies, 2 runs (132 atoms, 6 k-points, cell with vacuum): 2.9 min (bands at 14 k-points) and 3.7 min (bands at 17 k-points) on 16 vCPUs (AMD EPYC).", "r²SCAN single point with band energies, 2 runs (44 atoms, bands at 1 k-point): 23 s (16 k-points) and 24 s (3×3×3 k-mesh) on 4 vCPUs (AMD EPYC).", "HSE06 single point with band energies (44 atoms, 3×3×3 k-mesh, bands at 1 k-point): 36 s on 32 vCPUs (AMD EPYC).", "HSE06 single point, 2 runs (88 atoms, 4 k-points, cell with vacuum): 2.5 to 2.6 min each on 16 vCPUs (AMD EPYC).", "Together these used 41 vCPU-hours.", "These runs were for 8 cuts of its faces together."]}}